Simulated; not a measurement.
{"formula": "SrRuO3", "space_group": "Pm-3m", "property": "core-level shift in X-ray photoemission", "of": {"line": "Ru 3d", "reference": "ruthenium, in space group 194"}, "method": {"name": "r²SCAN without spin–orbit coupling, with a core electron lifted to the Fermi level on one atom in a supercell of 40 atoms, and the valence electrons relaxed (ΔSCF). Our own script subtracts the reference crystal's result", "program": "VASP 6.6.1", "known_error": "Our only tests on magnets were ten lines of Fe, Co, Ni, NiO, Co₃Sn₂S₂, CuBi₂O₄ and VN (to which r²SCAN gives moments), of which divalent Cu's lay 1.5 eV below the measured one, and the others from 0.7 below to 0.4 above, while in ionic oxides without moments most lines were about 1 eV too high."}, "notes": ["A positive shift is a higher binding energy than the reference's. The initial-state part is from the level's depth in the ground state, and the screening part is positive where the hole is screened less well than in the reference. Satellites, vibrations and surfaces are left out.", "The level's depth is from the crystal's own cell, and the screening part from two runs of the supercell with the same settings, with the hole and without. There the hole's atom is a species of its own, and the others may have softer PAW files.", "The reference was calculated at its measured structure.", "The remaining notes are on the crystal's structure and ground state.", "A real form can lie above another if it is made at high pressure or temperature. DFT can also misrank two forms, as r²SCAN puts rutile above anatase, and hcp Co above bcc.", "Without a U, r²SCAN can turn an insulating oxide or halide with moments into a metal.", "r²SCAN can give a metal moments that are too large, or that the real one lacks, and can choose the wrong order."], "caution": "Some of these results are doubtful; see the notes after them.", "structure": {"cell": {"a": 3.938}, "sites": [["Sr", "1a", 0, 0, 0], ["Ru", "1b", 0.5, 0.5, 0.5], ["O", "3c", 0, 0.5, 0.5]], "relaxed_in": "r²SCAN", "starting_structure": "a calculated one from the Materials Project"}, "values": {"binding_energy_from_the_fermi_level_eV": 281.05, "binding_energy_shift_eV": 1.05, "initial_state_part_eV": 1.44, "screening_part_eV": -0.39, "counted_from": "the Fermi level", "reference_counted_from": "the Fermi level"}, "ground_state": {"method": "r²SCAN", "program": "our DFT code", "energy_above_hull_meV_per_atom": 26, "magnetic_order": "ferromagnetic"}, "notes_on_the_results": {"notes": ["The spins were started in the crystal's ferromagnetic order. The reference, ruthenium, is calculated with no moments allowed, so any shift includes what the moments themselves do. The calculated moment on Ru, if it is real, would split the line into a multiplet. That is left out, since the level is averaged over both spins, so a spectrum's tallest peak may lie elsewhere. The hole changes its atom's valence moment from 1.2 to 0.4 μB. A real line then has satellites, and this is the energy of its best screened part.", "A magnetic oxide or halide that has no gap here may be a false metal, whose orbitals can rearrange throughout the supercell once the hole lowers the symmetry, and so make the hole too cheap. A cell of 20 atoms gives the same cost within 0.1 eV, which shows no sign of such a rearrangement. It doesn't tell whether the real crystal has a gap.", "The remaining notes are on the crystal's structure and ground state.", "The crystal lies 26 meV per atom above another structure of this formula, one from the Materials Project in space group Pnma.", "The ground state leaves out spin–orbit coupling, which is strong on Ru, and can change or remove the moments, and with them the order and any gap."]}, "run_times": {"this_property": ["VASP, r²SCAN ground state with its core levels, 2 runs: 35 s (2 atoms, 9,216 k-points) and 37 s (5 atoms, 1,458 k-points, spin-polarised) on 16 vCPUs (AMD EPYC).", "VASP, r²SCAN ΔSCF core-level binding energy from a ground state and a core-hole run, 3 runs: from 3.7 min (20 atoms, 5×5×5 k-mesh, spin-polarised) to 7.2 min (36 atoms, 4×4×4 k-mesh) on 16 vCPUs, summing to 18 min.", "Together these used 5.1 vCPU-hours.", "Its runs, timed or not, include those on its reference."]}}